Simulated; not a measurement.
{"formula": "Zn2InPN4", "space_group": "Pmn2_1", "property": "band gap", "method": {"name": "HSE06, without phonons or spin–orbit coupling, but for the values that name the coupling", "program": "dft", "known_error": "In our tests on 150 semiconductors to which it gave 1 to 4 eV, HSE06 missed the measured gap by 0.3 eV on average, and was up to about 1 eV too narrow in ionic ones."}, "notes": ["Coordinates of k are in the reciprocal axes of the conventional cell."], "values": {"band_gap_eV": 2.81, "gap_type": "indirect, but nearly direct", "valence_top_at": "zone-boundary point k = (0, 0.5, 0)", "conduction_bottom_at": "Γ", "least_direct_gap_eV": 2.83, "least_direct_gap_at": "Γ", "band_gap_with_spin_orbit_eV": 2.81}, "structure": {"cell": {"a": 6.389, "b": 5.513, "c": 5.226}, "sites": [["Zn", "4b", 0.2477, 0.1693, 0], ["In", "2a", 0, 0.3477, 0.4984], ["P", "2a", 0, 0.6806, 0.0013], ["N", "2a", 0, 0.3912, 0.91], ["N", "2a", 0, 0.6959, 0.3167], ["N", "4b", 0.2096, 0.8222, 0.8864]], "relaxed_in": "r²SCAN", "starting_structure": "a calculated one from the Alexandria database"}, "ground_state": {"method": "r²SCAN", "program": "dft", "energy_above_hull_meV_per_atom": 0, "band_gap_eV": 1.85, "magnetic_order": "none"}, "notes_on_the_results": {"notes": ["Spin–orbit coupling doesn't change the gap in r²SCAN on this structure, and so is taken not to change HSE06's."]}, "run_times": {"this_property": ["HSE06 single point with band energies (16 atoms, 54 k-points, bands at 2 k-points): 2.8 min on 16 vCPUs (Intel Xeon).", "r²SCAN+SOC single point with band energies (16 atoms, 48 k-points, with a search for the band edges): 3.1 min on 16 vCPUs (AMD EPYC).", "Together these used 95 vCPU-minutes.", "Of these, the runs added for a study of the band edges with spin–orbit coupling used 50 vCPU-minutes."]}}